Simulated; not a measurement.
{"formula": "NaFe2Mo2O8(OH)·H2O", "space_group": "Cm", "property": "altermagnetism and spin splitting", "method": {"name": "r²SCAN+U (U = 2.5 eV on Fe and 2.7 eV on Mo)", "program": "dft", "known_error": "Its classing of a given order agreed with a second analysis for all 137 antiferromagnets in our tests, and r²SCAN overstated the largest splitting by 40% in the one metal that we set against photoemission (Yang et al., arXiv:2405.12575)."}, "notes": ["These values belong to the calculated collinear order, which may well not be the real one, and another order would have others.", "The remaining notes are on the crystal's structure and ground state.", "In our tests on oxides, the gap in r²SCAN with a U missed measured ones by 0.5 eV on average, and was about as often too wide as too narrow.", "r²SCAN+U can choose the wrong magnetic order, or give one to a crystal that really has none."], "structure": {"cell": {"a": 9.506, "b": 6.414, "c": 7.614, "beta": 116.42}, "sites": [["Na", "2a", -0.0009, 0, -0.0017], ["Fe", "4b", 0.2458, 0.2441, 0.503], ["Mo", "2a", 0.4167, 0, 0.2091], ["Mo", "2a", 0.5819, 0, 0.7907], ["O", "2a", 0.1435, 0, 0.5773], ["O", "2a", 0.2584, 0, 0.9779], ["O", "2a", 0.3345, 0, 0.3829], ["O", "2a", 0.6707, 0, 0.6237], ["O", "2a", 0.7368, 0, 0.0256], ["O", "2a", 0.8477, 0, 0.4127], ["O", "4b", 0.0345, 0.2757, 0.2373], ["O", "4b", 0.4642, 0.2247, 0.7592], ["H", "2a", 0.1758, 0, 0.7185], ["H", "2a", 0.8112, 0, 0.2686], ["H", "2a", 0.9706, 0, 0.4795]], "relaxed_in": "r²SCAN+U (U = 2.5 eV on Fe and 2.7 eV on Mo)", "starting_structure": "a calculated one from the Materials Project"}, "values": {"is_altermagnet": true, "largest_spin_moment_within_a_sphere_μB": 3.44, "wave_type": "d", "mean_splitting_in_the_top_1_eV_of_filled_states_eV": 0.04, "mean_splitting_in_the_bottom_1_eV_of_empty_states_eV": 0.035, "largest_splitting_in_those_filled_states_eV": 0.099, "is_clearly_below_other_sorts_of_order": false, "best_other_order_less_best_altermagnet_meV_per_magnetic_atom": -0.2}, "ground_state": {"method": "r²SCAN+U", "program": "dft", "energy_above_hull_meV_per_atom": 14, "magnetic_order": "antiferromagnetic"}, "notes_on_the_results": {"notes": ["In the calculated order, spins are opposed in all of the Fe–Fe pairs at 3.13 Å and in all at 3.28 Å. The real crystal's pattern can be another.", "It is an altermagnet, of d-wave type. No translation or inversion takes one spin's atoms to the other's, but a mirror does. So the two spins' bands are split, with a sign that changes across two surfaces through Γ. Of the orders that were searched, the best that isn't an altermagnet lies within 0.5 meV per Fe of it, which is too close to rank. That compares the best order of each sort on the structure and k-points of the search's rougher runs, and so leaves out what each gains by relaxing. An order that alternates from cell to cell is no altermagnet. For each of the 5 distinct ways to double the cell, the one that is most like this order was also run, with no atom moved from this order's own relaxed structure. The lowest of those, which alternates across the (110) planes, lies within 0.5 meV per Fe of it, which is too close to rank. The energy that is given for the best other order counts the lowest of the doubled cells too.", "The splittings leave out spin–orbit coupling, and are between each band and the same band of the other spin at its k-point. A mean splitting is over a mesh of 1,009 k-points that is skewed to keep off the planes where symmetry allows no splitting. The largest splitting found in the top 1 eV of the filled states is 0.099 eV, between −0.10 and 0.00 eV from the valence top, at the zone-boundary point k = (0.5, 0.5, 0). Bands are paired in order of energy, which understates a splitting where they cross. Here k is in the reciprocal axes of the conventional cell."]}, "run_times": {"this_property": ["r²SCAN+U single point with band energies (18 atoms, 196 k-points, bands at 504 k-points, spin-polarised): 1.9 min on 16 vCPUs (Intel Xeon).", "r²SCAN+U single point, 6 runs (spin-polarised): from 38 s (18 atoms, 128 k-points) to 2.6 min (36 atoms, 64 k-points) on 16 vCPUs (Intel Xeon), summing to 8.7 min.", "Together these used 2.8 vCPU-hours."]}}